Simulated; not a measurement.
{"formula": "Ni4AlSi2", "space_group": "P2_1/m", "property": "Bader charges", "method": {"name": "r²SCAN, with Bader's analysis of the density", "program": "our DFT code", "known_error": "In our tests on over 100 crystals, our DFT code's and VASP's mean charges of an element differed by 0.01 e in the median, and by about 0.3 e at most, in perchlorates, where our DFT code's match a calculation with all the electrons."}, "notes": ["Sites are numbered by element in the order of the structure's list, and are given only where an element's atoms differ by 0.05 e or more.", "A Bader charge is not an oxidation state: in a salt it's usually smaller, and in an alloy it also counts how the atoms share the space.", "Our own script averages the atoms' charges, and gives any maximum of the density on a bond between two like atoms of a non-metal or metalloid to those atoms.", "Electrons between the atoms, as in an electride, count as an atom's unless the density has a maximum there."], "values": {"mean_charges_e": {"Ni": -0.7, "Al": 1.95, "Si": 0.42}, "charges_of_unlike_sites_e": {"Ni1": -0.61, "Ni2": -1.11, "Ni3": -0.5, "Ni4": -0.57, "Si1": 0.46, "Si2": 0.39}, "mean_basin_volumes_Å3": {"Ni": 12.9, "Al": 5.8, "Si": 11.4}}, "structure": {"cell": {"a": 5.811, "b": 3.718, "c": 7.479, "beta": 95.35}, "sites": [["Ni", "2e", 0.0054, 0.25, 0.3577], ["Ni", "2e", 0.4596, 0.25, 0.388], ["Ni", "2e", 0.66, 0.25, 0.0911], ["Ni", "2e", 0.9774, 0.25, 0.8815], ["Al", "2e", 0.2888, 0.25, 0.6853], ["Si", "2e", 0.2722, 0.25, 0.1054], ["Si", "2e", 0.7721, 0.25, 0.599]], "relaxed_in": "r²SCAN", "starting_structure": "a calculated one from the Alexandria database"}, "ground_state": {"method": "r²SCAN", "program": "our DFT code", "energy_above_hull_meV_per_atom": 51, "magnetic_order": "none"}, "run_times": {"this_property": ["Our DFT code, r²SCAN single point with Bader charges (14 atoms, 540 k-points): 33 s on 16 vCPUs (AMD EPYC)."]}}